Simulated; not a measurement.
{"material": "amorphous Ti₀.₇Zn₀.₃O₁.₂₄N₀.₃₁ on GaN", "family": "amorphous insulators on GaN and silicon carbide", "design": {"channel": "GaN", "host": "Ti", "guest": "Zn", "share": 0.3, "nitrogen": 0.2}, "what": "one cell of amorphous Ti₀.₇Zn₀.₃O₁.₂₄N₀.₃₁", "formula": "Ti31Zn13N14O54", "method": "Quenched from the melt with the learned potential PET-MAD, which also gave the vibrations, and relaxed with its cell in r²SCAN (our DFT code). The gap with vibrations is from one snapshot, so its difference from the gap at rest is noisy. A gap is at Γ. It passes over one filled level for every 20 anions, and up to as many empty ones that are spread over fewer than ten atoms. The optical permittivity is from r²SCAN in VASP.", "check_against_measurements": {"summary": "Barriers for holes were compared with 18 photoemission values from three groups, mostly of simple oxides on GaN. A change of insulator within one group's values was 0.63 eV off, against 1.03 eV for predicting no change, but among the metal oxides alone it was hardly better than predicting no change. Barriers for electrons failed the same check (1.6 eV off, no better than no change), and oxynitrides, the interface's own dipole and the other properties are unchecked.", "properties": {"barrier for holes": {"bar": "missed, with an error in a change of 0.63 eV, where 0.5 was allowed and predicting no change gives 1.03", "least_change_taken_as_resolved": "0.65 eV"}}, "failed": {"barrier for electrons": "an error in a change of 1.63 eV, against a bar of 0.50 and 1.60 for predicting no change"}}, "known_limit": "Against 12 measured cases on GaN and SiC, ten of this method's conduction edges were within about 0.8 eV, as often high as low. MgO's was about 3 eV too low, and that of an oxide of Al and Ti 1.5 eV too high. So a change in the barrier for electrons between insulators was no better than predicting none.", "caveats": ["By our own rule, a cell is partly crystallised if its cations' strongest Bragg peak is over half a perfect crystal's. Glassy ones have 0.15 to 0.4 of it, and some lie between.", "The hybrid's gaps of these glasses can miss those of real films by about 2 eV either way. Silica's is 9.9 eV against a measured 8.9 (Afanas'ev and Stesmans, 2000), and MgO's barriers on GaN are 2.3 eV for holes and 0.1 for electrons, against a measured 1.2 and 2.8 (Supardan and colleagues, 2019)."], "quench_ps": 15.9, "partly_crystallised": false, "gap_ev": {"r2scan": 2.406, "hse06": 3.426, "dielectric_dependent_pbe0": 3.484, "dielectric_dependent_pbe0_with_vibrations": 3.485}, "cations": {"Ti": {"anions_around": 5.613, "median_bond_angstrom": 1.974}, "Zn": {"anions_around": 4.308, "median_bond_angstrom": 2.007}}, "largest_force_left_ev_angstrom": 0.055, "structure_from_learned_potential": {"lattice_angstrom": [[10.946, 0.0, 0.0], [0.0, 10.946, 0.0], [0.0, 0.0, 10.946]], "sites_fractional": [["Zn", 0.4176, 0.8382, 0.3321], ["Ti", 0.9263, 0.2886, 0.6508], ["O", 0.9988, 0.2051, 0.5061], ["Ti", 0.2752, 0.9722, 0.0706], ["N", 0.5453, 0.2273, 0.3676], ["O", 0.6338, 0.9451, 0.2921], ["Zn", 0.3713, 0.5627, 0.4951], ["Ti", 0.0907, 0.0629, 0.7835], ["Zn", 0.4397, 0.1149, 0.2571], ["O", 0.3211, 0.7004, 0.3913], ["Ti", 0.2264, 0.3421, 0.4053], ["N", 0.1504, 0.3549, 0.0986], ["N", 0.2729, 0.7937, 0.0261], ["O", 0.0945, 0.4513, 0.3627], ["N", 0.2455, 0.1581, 0.0183], ["O", 0.649, 0.4556, 0.2228], ["O", 0.9341, 0.2882, 0.0032], ["O", 0.1808, 0.5857, 0.5472], ["O", 0.8129, 0.3399, 0.7853], ["Zn", 0.1253, 0.7057, 0.0512], ["O", 0.6455, 0.0429, 0.5579], ["O", 0.7417, 0.2406, 0.1505], ["O", 0.5912, 0.4551, 0.8296], ["Ti", 0.9496, 0.1011, 0.385], ["O", 0.2372, 0.3035, 0.5617], ["Ti", 0.0834, 0.5776, 0.6844], ["N", 0.0696, 0.7842, 0.3675], ["O", 0.2089, 0.9656, 0.8685], ["O", 0.7445, 0.6856, 0.8702], ["Zn", 0.456, 0.7109, 0.6751], ["O", 0.8388, 0.1132, 0.7333], ["Ti", 0.2835, 0.8054, 0.8488], ["Zn", 0.5949, 0.7828, 0.8799], ["Ti", 0.4338, 0.5145, 0.8501], ["O", 0.1529, 0.4684, 0.7994], ["Zn", 0.1679, 0.9292, 0.2826], ["Ti", 0.8567, 0.6524, 0.9985], ["Ti", 0.0646, 0.4717, 0.1809], ["O", 0.1615, 0.6093, 0.2073], ["Ti", 0.077, 0.179, 0.081], ["Ti", 0.8413, 0.7215, 0.7062], ["Zn", 0.8967, 0.8014, 0.3225], ["O", 0.8758, 0.8684, 0.7718], ["O", 0.7947, 0.3267, 0.4999], ["O", 0.7248, 0.806, 0.6085], ["O", 0.9071, 0.4188, 0.2405], ["Ti", 0.9465, 0.9465, 0.0568], ["O", 0.7227, 0.7494, 0.3538], ["N", 0.3431, 0.9646, 0.231], ["Ti", 0.5106, 0.3746, 0.2964], ["Ti", 0.3328, 0.1302, 0.8583], ["O", 0.3857, 0.864, 0.7061], ["O", 0.9668, 0.7889, 0.0055], ["O", 0.5104, 0.7206, 0.2016], ["Ti", 0.2041, 0.1162, 0.5372], ["Ti", 0.5986, 0.0294, 0.9595], ["O", 0.7823, 0.4859, 0.9901], ["Ti", 0.7634, 0.4933, 0.8162], ["Ti", 0.7818, 0.3906, 0.1348], ["N", 0.6257, 0.942, 0.7997], ["Ti", 0.7271, 0.0754, 0.1922], ["O", 0.1754, 0.7077, 0.7846], ["O", 0.0061, 0.5584, 0.0375], ["O", 0.5758, 0.0875, 0.1268], ["N", 0.4464, 0.6868, 0.8696], ["O", 0.4269, 0.3019, 0.165], ["O", 0.0255, 0.2393, 0.7765], ["O", 0.347, 0.0403, 0.5277], ["Zn", 0.706, 0.5735, 0.3501], ["N", 0.9873, 0.4371, 0.6052], ["Ti", 0.9249, 0.4322, 0.4404], ["Ti", 0.4737, 0.9863, 0.6294], ["N", 0.1002, 0.9837, 0.1206], ["O", 0.6325, 0.8694, 0.0378], ["O", 0.7925, 0.0515, 0.0202], ["O", 0.7788, 0.1317, 0.3586], ["O", 0.7246, 0.5627, 0.6605], ["Ti", 0.6523, 0.7998, 0.1874], ["O", 0.3594, 0.4359, 0.3645], ["Ti", 0.019, 0.875, 0.5196], ["Ti", 0.6667, 0.2064, 0.4808], ["O", 0.9937, 0.0774, 0.9388], ["Ti", 0.5915, 0.4697, 0.6054], ["N", 0.875, 0.9375, 0.4672], ["Ti", 0.3183, 0.3298, 0.0393], ["O", 0.4279, 0.0102, 0.9557], ["O", 0.2383, 0.1901, 0.3626], ["N", 0.4395, 0.5388, 0.6561], ["O", 0.5897, 0.301, 0.6183], ["Ti", 0.8403, 0.181, 0.8954], ["O", 0.517, 0.851, 0.4913], ["O", 0.3671, 0.5027, 0.0126], ["Ti", 0.165, 0.6468, 0.3778], ["O", 0.5748, 0.4952, 0.4418], ["O", 0.1028, 0.0124, 0.4229], ["O", 0.9242, 0.5831, 0.7991], ["N", 0.2247, 0.1461, 0.723], ["Zn", 0.4, 0.6757, 0.0676], ["O", 0.7782, 0.6847, 0.1364], ["N", 0.3765, 0.3098, 0.8661], ["Ti", 0.754, 0.9664, 0.7004], ["O", 0.0876, 0.9839, 0.6384], ["O", 0.9995, 0.1643, 0.2364], ["Ti", 0.6779, 0.8839, 0.453], ["O", 0.6621, 0.1832, 0.8988], ["O", 0.8678, 0.5763, 0.4211], ["O", 0.8512, 0.9313, 0.2004], ["Zn", 0.0421, 0.4108, 0.924], ["O", 0.463, 0.1101, 0.7339], ["Zn", 0.2354, 0.3275, 0.7385], ["Zn", 0.5488, 0.2665, 0.7918], ["O", 0.9839, 0.7225, 0.6119]]}, "structure_after_r2scan": {"lattice_angstrom": [[10.619, -0.263, 0.058], [-0.263, 11.1, 0.006], [0.058, 0.006, 10.987]], "sites_fractional": [["Zn", 0.4235, 0.868, 0.3399], ["Ti", 0.953, 0.3002, 0.6697], ["O", 0.0248, 0.2022, 0.5386], ["Ti", 0.2755, 0.9621, 0.0765], ["N", 0.537, 0.228, 0.3706], ["O", 0.605, 0.9278, 0.2827], ["Zn", 0.3713, 0.5847, 0.4889], ["Ti", 0.0622, 0.0088, 0.7908], ["Zn", 0.4117, 0.1351, 0.2592], ["O", 0.3275, 0.7199, 0.3802], ["Ti", 0.2358, 0.3365, 0.4155], ["N", 0.143, 0.3476, 0.0879], ["N", 0.2771, 0.7913, 0.0274], ["O", 0.0978, 0.4304, 0.3595], ["N", 0.2486, 0.1472, 0.0305], ["O", 0.6503, 0.4518, 0.2102], ["O", 0.8935, 0.2896, 0.0063], ["O", 0.1825, 0.5992, 0.5314], ["O", 0.8107, 0.3373, 0.7775], ["Zn", 0.1232, 0.7034, 0.0463], ["O", 0.6406, 0.0539, 0.577], ["O", 0.7374, 0.2299, 0.1884], ["O", 0.5796, 0.4591, 0.8053], ["Ti", 0.9334, 0.1184, 0.4082], ["O", 0.262, 0.278, 0.5676], ["Ti", 0.101, 0.5811, 0.6797], ["N", 0.063, 0.7943, 0.3632], ["O", 0.1918, 0.9502, 0.8759], ["O", 0.7489, 0.6878, 0.8741], ["Zn", 0.5266, 0.7446, 0.634], ["O", 0.876, 0.1154, 0.7451], ["Ti", 0.2929, 0.8042, 0.845], ["Zn", 0.6007, 0.786, 0.8798], ["Ti", 0.4118, 0.5374, 0.819], ["O", 0.2367, 0.5028, 0.7517], ["Zn", 0.1569, 0.9429, 0.2915], ["Ti", 0.8572, 0.6443, 0.0004], ["Ti", 0.0726, 0.4624, 0.1847], ["O", 0.1633, 0.6081, 0.2101], ["Ti", 0.0871, 0.1591, 0.0885], ["Ti", 0.8486, 0.7203, 0.7131], ["Zn", 0.8972, 0.759, 0.2984], ["O", 0.9034, 0.8809, 0.7668], ["O", 0.8216, 0.2883, 0.468], ["O", 0.7121, 0.8009, 0.6368], ["O", 0.9068, 0.4179, 0.2257], ["Ti", 0.9321, 0.9431, 0.0629], ["O", 0.7204, 0.7576, 0.364], ["N", 0.3338, 0.9706, 0.2347], ["Ti", 0.5134, 0.3769, 0.2987], ["Ti", 0.3121, 0.1201, 0.8583], ["O", 0.3961, 0.8623, 0.7056], ["O", 0.9627, 0.7907, 0.0073], ["O", 0.5173, 0.6888, 0.1901], ["Ti", 0.186, 0.1071, 0.5633], ["Ti", 0.5888, 0.0239, 0.9634], ["O", 0.772, 0.4853, 0.9866], ["Ti", 0.7591, 0.4865, 0.8146], ["Ti", 0.778, 0.3722, 0.1281], ["N", 0.6478, 0.9503, 0.8146], ["Ti", 0.7084, 0.0664, 0.196], ["O", 0.1694, 0.7145, 0.7846], ["O", 0.01, 0.5563, 0.0364], ["O", 0.5584, 0.0854, 0.1266], ["N", 0.444, 0.6914, 0.8662], ["O", 0.4292, 0.3146, 0.1596], ["O", 0.0551, 0.3284, 0.7961], ["O", 0.3364, 0.0393, 0.5213], ["Zn", 0.7115, 0.5779, 0.3293], ["N", 0.99, 0.4479, 0.5954], ["Ti", 0.9304, 0.4313, 0.4347], ["Ti", 0.4607, 0.9938, 0.6208], ["N", 0.0887, 0.9848, 0.1309], ["O", 0.6214, 0.8657, 0.0428], ["O", 0.7814, 0.0524, 0.0287], ["O", 0.7498, 0.082, 0.372], ["O", 0.7433, 0.5629, 0.6557], ["Ti", 0.6496, 0.7888, 0.1865], ["O", 0.3663, 0.4455, 0.3726], ["Ti", 0.0114, 0.8739, 0.5175], ["Ti", 0.6562, 0.2077, 0.4862], ["O", 0.9933, 0.0847, 0.9494], ["Ti", 0.5989, 0.4789, 0.6017], ["N", 0.8627, 0.9484, 0.5066], ["Ti", 0.3216, 0.3335, 0.0319], ["O", 0.4141, 0.9979, 0.9494], ["O", 0.249, 0.2102, 0.3295], ["N", 0.4644, 0.577, 0.6333], ["O", 0.5952, 0.305, 0.616], ["Ti", 0.8254, 0.177, 0.9033], ["O", 0.5241, 0.8669, 0.4966], ["O", 0.3553, 0.498, 0.9921], ["Ti", 0.1675, 0.6644, 0.3705], ["O", 0.6036, 0.4776, 0.4356], ["O", 0.0876, 0.0253, 0.4292], ["O", 0.9305, 0.585, 0.8022], ["N", 0.1739, 0.1353, 0.7416], ["Zn", 0.3963, 0.6635, 0.0612], ["O", 0.7905, 0.6775, 0.1516], ["N", 0.3659, 0.2904, 0.8652], ["Ti", 0.7676, 0.9707, 0.699], ["O", 0.1112, 0.9498, 0.6357], ["O", 0.9823, 0.1621, 0.2608], ["Ti", 0.6925, 0.9109, 0.4387], ["O", 0.6503, 0.1851, 0.9026], ["O", 0.8822, 0.5755, 0.3957], ["O", 0.8341, 0.9168, 0.2006], ["Zn", 0.0345, 0.4057, 0.9456], ["O", 0.445, 0.107, 0.738], ["Zn", 0.2363, 0.3244, 0.7391], ["Zn", 0.5389, 0.2675, 0.7874], ["O", 0.9827, 0.7202, 0.6069]]}, "run_times": ["r²SCAN and HSE06 on the channel's crystal in our DFT code (4 atoms): 11 s on 16 vCPUs (Intel Xeon).", "melt, quench and vibrations of the glass with PET-MAD, 6 runs (112 atoms): 2,513 to 3,206 s each on 4 vCPUs (AMD EPYC).", "r²SCAN relaxation of the glass in our DFT code, 6 runs (112 atoms): 380 to 791 s each on 16 vCPUs (Intel Xeon).", "levels of the glass in our DFT code, once with HSE06 and twice with dielectric-dependent PBE0, 6 runs (112 atoms): 504 to 1,305 s each on 16 vCPUs (Intel Xeon).", "melt and quench of the insulator on the channel with PET-MAD, 10 runs (296 atoms): 675 to 3,005 s each on 16 vCPUs (AMD EPYC, Intel Xeon).", "r²SCAN relaxation of the stack in our DFT code, 10 runs (386 atoms): 637 to 1,239 s each on 16 vCPUs (Intel Xeon)."]}